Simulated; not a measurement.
{"formula": "In2WO4", "space_group": "P-3m1", "property": "band gap under pressure", "method": {"name": "r²SCAN+U (U = 3 eV on W), from cells of slightly less and more volume with the shape and atoms relaxed, at 0 K", "program": "dft", "known_error": "In our tests of r²SCAN on nine mostly stiff crystals without moments, the gap's dE/d ln V was on average 1.0 eV from the measured one and its dE/dP 7 meV per GPa, though a soft crystal's error per GPa can be many times that."}, "notes": ["The slopes leave out spin–orbit coupling, which can change them.", "The remaining notes are on the crystal's structure and ground state.", "In our tests on oxides, the gap in r²SCAN with a U missed measured ones by 0.5 eV on average, and was about as often too wide as too narrow."], "caution": "Some of these results are doubtful; see the notes after them.", "structure": {"cell": {"a": 6.162, "c": 8.229}, "sites": [["In", "1a", 0, 0, 0], ["In", "1b", 0, 0, 0.5], ["In", "2d", "1/3", "2/3", 0.1839], ["W", "2d", "1/3", "2/3", 0.6731], ["O", "2d", "1/3", "2/3", 0.454], ["O", "6i", 0.1766, 0.8234, 0.7461]], "relaxed_in": "r²SCAN+U (U = 3 eV on W)", "starting_structure": "a guess, made by putting other elements into another crystal's structure, and relaxing or resizing it with learned potentials"}, "values": {"gap_slope_with_pressure_meV_per_GPa": -206, "gap_slope_with_log_volume_eV": 5.3, "least_direct_gap_slope_with_log_volume_eV": 5.45, "hydrostatic_bulk_modulus_GPa": 25.7}, "ground_state": {"method": "r²SCAN+U", "program": "dft", "energy_above_hull_meV_per_atom": 228, "band_gap_eV": 2.3, "band_gap_with_spin_orbit_eV": 2.27, "magnetic_order": "none"}, "notes_on_the_results": {"notes": ["With 2% less and more volume (steps of 0.02 in ln V), and the shape and atoms relaxed, the pressure changes by +0.54 and −0.48 GPa, which is a bulk modulus of 25.7 GPa. Each 1% of volume changes a by 0.36% and c by 0.29%.", "The r²SCAN+U gap changes by −107 meV when squeezed and by +105 meV when stretched, so dE/d ln V is 5.30 eV and dE/dP is −206.4 meV per GPa.", "The least direct gap changes by −111 meV when squeezed and by +107 meV when stretched, so its dE/d ln V is 5.45 eV and its dE/dP is −212.4 meV per GPa.", "A small strain leads to a lower energy, so the structure may be unstable, and these results are for it with its symmetry kept.", "The remaining notes are on the crystal's structure and ground state.", "The lowest calculated mixture of competing phases rests on the fitted energy of W, with which that metal's compounds are usually off by 0.1 eV for each of its atoms, and seldom by over 0.3. Alloys and other metal-rich compounds of W are left out in r²SCAN+U, and one of them might lower the mixture."]}, "run_times": {"this_property": ["r²SCAN+U relaxation in a fixed cell, 5 runs (14 atoms, 144 k-points): from 7 s (1 step) to 16 s (6 steps) on 16 vCPUs (AMD EPYC), summing to 54 s.", "r²SCAN+U single point with band energies, 3 runs (14 atoms, 144 k-points, bands at 36 k-points): 23 s each on 4 vCPUs (AMD EPYC), summing to 69 s.", "Together these used 19 vCPU-minutes."]}}